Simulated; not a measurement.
{"formula": "CuInSe2", "space_group": "I-42d", "property": "sound speeds, the Debye temperature, and rough estimates of the thermal conductivity", "method": {"name": "Christoffel's equation for sound, starting from the crystal as relaxed in PBE+D3", "program": "dft", "run_in": "PBE+D3", "by_quantity": ["Debye temperature, longitudinal speed of sound, transverse speed of sound: PBE+D3, from the elastic constants"], "in_general": "The elastic constants, from strained cells in the ground state's own method, give the speeds and the Debye temperature. Cahill's model gives the conductivity of a glass, and Slack's formula a rough one for the crystal, with no scattering calculated and the anharmonicity guessed from Poisson's ratio. In our test on 51 measured crystals, with r²SCAN's elastic constants, Slack's was typically off by a factor of 2.6, either way. The ground state's own program gives the stresses. Our own scripts fit the elastic constants to them, and apply the published formulas."}, "values": {"longitudinal_sound_speed_of_a_polycrystal_in_km/s": 3.94, "shear_sound_speed_of_a_polycrystal_in_km/s": 1.93, "Debye_mean_of_the_sound_speeds_in_km/s": 2.14, "highest_sound_speed_in_any_direction_in_km/s": 4.21, "lowest_sound_speed_in_any_direction_in_km/s": 1.46, "acoustic_impedance_of_a_polycrystal_in_MRayl": 22.5, "Debye_temperature_from_the_elastic_constants_in_K": 219, "least_lattice_thermal_conductivity_at_300_K_by_Cahill's_model_in_W/(m_K)": 0.49, "lattice_thermal_conductivity_at_300_K_by_Slack's_formula_in_W/(m_K)": null}, "structure": {"cell": {"a": 5.788, "c": 11.652}, "sites": [["Cu", "4a", 0, 0, 0], ["In", "4b", 0, 0, 0.5], ["Se", "8d", 0.2172, 0.25, 0.125]], "relaxed_in": "PBE+D3", "starting_structure": "a measured one from the Crystallography Open Database"}, "notes_on_the_results": {"notes": ["Sound, from the elastic constants by the DFT code's PBE+D3: in a polycrystal 3.94 km/s lengthwise and 1.93 in shear, from a bulk modulus of 60.5 GPa, a shear modulus of 21.2 GPa and a density of 5.72 g/cm³. Its acoustic impedance is 22.5 MRayl.", "The three waves' speeds in km/s are 3.66, 2.32 and 2.31 along a; 3.68, 2.32 and 2.32 along c. Over all directions they range from 1.46 to 4.21.", "Debye temperature: 219 K, from a mean speed of 2.14 km/s, which is over the single crystal's directions and weights the slowest waves most.", "Cahill's model gives 0.49 W/(m K) at 300 K for the conductivity that its lattice would have as a glass, which is roughly the least that it could have.", "In PBE+D3 it is a metal, whose electrons carry and scatter heat, so Slack's estimate is left out."]}, "run_times": {"this_calculation": ["PBE+D3 relaxation in a fixed cell for the elastic constants, 4 runs (8 atoms, 12×12×12 k-mesh, 6 steps): 2.5 to 8.0 min each on 16 vCPUs (Intel Xeon), summing to 21 min."]}}